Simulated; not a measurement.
{"formula": "LiLa2VO6", "space_group": "P-1", "property": "Seebeck coefficient against doping and temperature", "of": {"carriers": "holes"}, "method": {"name": "Boltzmann equation at a constant relaxation time, on r²SCAN's bands with spin–orbit coupling", "program": "The DFT code and BoltzTraP2 26.3.1", "known_error": "In our only tests with gaps over 1 eV in r²SCAN, on three oxides and TiCoSb, whose gaps reach 2.2 eV, it fell short of all 14 measured coefficients, typically by a third. Our checks add no k-points between the lines that a note describes, so a value can occasionally be off by several times what they show, above all where many bands cross near an edge, as in a supercell."}, "notes": ["Each mass is that of one parabolic band with as many holes and the same conductivity or Seebeck coefficient.", "While one sign of carrier conducts, the coefficient depends on how the relaxation time changes with energy, and not on its length. The second set of values has scattering in proportion to the density of states, which in doped crystals missed measurements by more, nearly always falling short, and sometimes had the wrong sign.", "Doping only moves the Fermi level in the static crystal's bands, which is crude at 10²¹ per cm³. Phonon drag and polarons are left out, and whether the crystal can be so doped or so heated isn't calculated.", "The remaining notes are on the crystal's structure and ground state.", "In a chromate or an alkali metal's vanadate, the gap in r²SCAN can be too wide, as four were by 15 to 23% in our tests."], "caution": "Some of these results are doubtful; see the notes after them.", "structure": {"cell": {"a": 5.822, "b": 5.81, "c": 8.52, "alpha": 98.07, "beta": 100.77, "gamma": 92.75}, "sites": [["Li", "2i", 0.1648, 0.1644, 0.5003], ["La", "2i", 0.2098, 0.475, 0.8511], ["La", "2i", 0.2951, 0.0393, 0.1498], ["V", "2i", 0.2903, 0.6787, 0.4394], ["O", "2i", 0.0045, 0.7497, 0.9978], ["O", "2i", 0.0746, 0.8569, 0.3668], ["O", "2i", 0.1721, 0.4017, 0.3591], ["O", "2i", 0.3435, 0.7261, 0.6441], ["O", "2i", 0.4737, 0.2405, 0.6387], ["O", "2i", 0.4934, 0.248, 0.9929]], "relaxed_in": "r²SCAN", "starting_structure": "a measured one from the Crystallography Open Database"}, "values": {"net_doping_per_cm3": [1e+18, 1e+19, 1e+20, 1e+21], "seebeck_coefficient_microvolt_per_K": {"300 K": [724, 526, 330, 149], "600 K": [794, 596, 398, 201], "900 K": [825, 626, 428, 229]}, "seebeck_coefficient_with_scattering_by_density_of_states_microvolt_per_K": {"300 K": [668, 470, 275, 105], "600 K": [753, 554, 357, 166], "900 K": [801, 603, 405, 211]}, "seebeck_coefficient_by_axis_microvolt_per_K": {"best conducting": {"300 K": [715, 517, 322, 145], "600 K": [793, 594, 396, 201], "900 K": [822, 623, 425, 226]}, "second": {"300 K": [744, 546, 349, 157], "600 K": [797, 598, 400, 200], "900 K": [830, 632, 433, 235]}, "third": {"300 K": [700, 503, 313, 168], "600 K": [797, 599, 402, 207], "900 K": [827, 628, 430, 231]}}, "conductivity_over_relaxation_time_1e18_per_ohm_m_s": {"300 K": [0.0092, 0.092, 0.92, 9.1], "600 K": [0.0081, 0.081, 0.81, 7.7], "900 K": [0.0067, 0.067, 0.67, 6.3]}, "conductivity_over_relaxation_time_by_axis_1e18_per_ohm_m_s": {"best conducting": {"300 K": [0.019, 0.19, 1.8, 17], "600 K": [0.016, 0.16, 1.6, 15], "900 K": [0.013, 0.13, 1.3, 12]}, "second": {"300 K": [0.0089, 0.089, 0.9, 9.8], "600 K": [0.0084, 0.084, 0.84, 8.1], "900 K": [0.0071, 0.071, 0.7, 6.7]}, "third": {"300 K": [0.00025, 0.0025, 0.024, 0.22], "600 K": [0.00021, 0.0021, 0.021, 0.2], "900 K": [0.00017, 0.0017, 0.017, 0.17]}}, "fermi_level_below_the_valence_band_top_eV": {"300 K": [-0.15, -0.09, -0.03, 0.05], "600 K": [-0.36, -0.24, -0.12, 0.01], "900 K": [-0.59, -0.41, -0.23, -0.04]}, "conductivity_mass_in_electron_masses": {"300 K": [3.0, 3.0, 3.0, 3.1], "600 K": [3.5, 3.5, 3.5, 3.7], "900 K": [4.2, 4.2, 4.2, 4.4]}, "seebeck_mass_in_electron_masses": {"300 K": [6.0, 6.0, 6.0, 6.1], "600 K": [5.1, 5.1, 5.1, 4.8], "900 K": [4.3, 4.3, 4.3, 4.1]}, "highest_power_factor_over_relaxation_time_1e10_W_per_m_K2_s": {"300 K": 20, "600 K": 31, "900 K": 33}, "doping_at_that_power_factor_per_cm3": {"300 K": 1e+21, "600 K": 1e+21, "900 K": 1e+21}, "seebeck_coefficient_at_that_power_factor_microvolt_per_K": {"300 K": 149, "600 K": 201, "900 K": 229}, "gap_of_these_bands_eV": 3.31}, "ground_state": {"method": "r²SCAN", "program": "dft", "energy_above_hull_meV_per_atom": 0, "magnetic_order": "none"}, "notes_on_the_results": {"notes": ["The bands have a gap of 3.31 eV, against a gap of 3.32 eV without spin–orbit coupling. r²SCAN puts empty f bands too low and filled ones too high, so these results would be unreliable if the narrow f bands of La lay near a band edge, which this calculation doesn't tell.", "Within 0.3 eV of their top, the valence bands have maxima at the zone-boundary point k = (0.5, 0, 0) (one valley), at the zone-boundary point k = (0, 0.5, −0.5) (one valley, 0.04 eV lower), at the zone-boundary point k = (0, 0.5, 0) (one valley, 0.07 eV lower), at the zone-boundary point k = (0.5, 0, 0) (one valley, 0.07 eV lower) and further off at other points. Here k is in the reciprocal axes of the conventional cell. Valleys with a barrier of under 15 meV between them count as one. Where two bands cross, the interpolation can make the crossing look like a valley.", "The sums count the calculated bands' states within 1.2 eV of the band edges, with BoltzTraP2's limit on the Fermi function's argument (fd._FD_XMAX) set to 60. For the second set, our script finds the mean squared velocity at each energy in bins of 0.005 meV, on up to eight randomly shifted k-meshes.", "BoltzTraP2 interpolated the bands from 955 k-points that symmetry leaves distinct, and misses further points near the edges by about 1 meV. The crystal's lattice planes lie up to 8.3 Å apart, so each k-point near a band edge was put on a line of 16 across the zone, at right angles to those planes. As a check, the sums were repeated with lines of half as many, and with a Fourier series that is smoother from one line to the next, each time with other random shifts. That changes the given tables of Seebeck coefficients and conductivities by 1% or less, with a coefficient's size taken as at least 86 μV/K and at most 500.", "The values without an axis are for grains of all orientations side by side. In so low a symmetry the axes are the conductivity's principal ones, which are found anew at each doping and temperature. It can conduct under 5% as well along the third as it does at best, so the coefficient there is of little use.", "The highest power factor is sought among the dopings of 10¹⁷ to 10²¹ per cm³ that give the coefficient the carriers' own sign, and leave the Fermi level within 0.5 eV of the gap. At 300, 600 and 900 K it is still rising at one of those limits."]}, "run_times": {"this_property": ["r²SCAN+SOC single point with band energies, 3 runs (20 atoms, 36 k-points): from 46 s (bands at 82 k-points) to 77 s (bands at 150 k-points) on 16 vCPUs (AMD EPYC), summing to 3.3 min.", "r²SCAN+SOC single point with band energies, 3 runs (20 atoms, 36 k-points, bands at 205 k-points): 2.7 to 5.0 min each on 16 vCPUs (Intel Xeon), summing to 11 min.", "BoltzTraP2, band interpolation and Boltzmann transport, 3 runs (20 atoms, 16 bands): from 30 s (479 irreducible k-points) to 37 s (955 irreducible k-points) on 4 vCPUs (AMD EPYC), summing to 97 s.", "BoltzTraP2, band interpolation and search for valleys (20 atoms, 16 bands, 346 irreducible k-points): 2 s on 4 vCPUs (Intel Xeon).", "Together these used 3.9 vCPU-hours."]}}